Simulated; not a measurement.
{"formula": "Cs3PdH5", "space_group": "P4/mbm", "property": "band gap", "method": {"name": "HSE06, without phonons or spin–orbit coupling, but for the values that name the coupling", "program": "dft", "known_error": "In our tests on nine compounds of Pd, Pt or Ir without moments, none an oxide, fluoride or chloride, HSE06 missed the measured gap by 0.3 eV on average, either way."}, "structure": {"cell": {"a": 8.14, "c": 6.316}, "sites": [["Cs", "2a", 0, 0, 0], ["Cs", "4h", 0.1838, 0.6838, 0.5], ["Pd", "2d", 0, 0.5, 0], ["H", "2b", 0, 0, 0.5], ["H", "8k", 0.3974, 0.8974, 0.1823]], "relaxed_in": "r²SCAN", "starting_structure": "a calculated one from the Materials Project"}, "values": {"band_gap_eV": 3.17, "gap_type": "indirect", "valence_top_at": "Z", "conduction_bottom_at": "M", "least_direct_gap_eV": 3.38, "least_direct_gap_at": "Z", "band_gap_with_spin_orbit_eV": 3.16}, "ground_state": {"method": "r²SCAN", "program": "dft", "energy_above_hull_meV_per_atom": 0, "band_gap_eV": 2.55, "magnetic_order": "none"}, "notes_on_the_results": {"notes": ["The gap with spin–orbit coupling is HSE06's, less the 0.01 eV that the coupling takes from the gap in r²SCAN on this structure."]}, "run_times": {"this_property": ["HSE06 single point with band energies (18 atoms, 36 k-points, bands at 4 k-points): 19 s on 16 vCPUs (AMD EPYC).", "r²SCAN+SOC single point with band energies (18 atoms, 24 k-points, with a search for the band edges over many further k-points): 15 s on 16 vCPUs (AMD EPYC).", "Together these used 9.1 vCPU-minutes.", "Of these, the runs added for a study of the band edges with spin–orbit coupling (methods run: r²SCAN+SOC) used 4.0 vCPU-minutes.", "A calculation may also rest on runs that weren't added for it."]}}